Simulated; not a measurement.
{"formula": "AgAuF3", "space_group": "Pmmn", "property": "electric field gradients and quadrupole couplings", "method": {"name": "r²SCAN", "program": "dft", "known_error": "These runs use the DFT code's usual PAW data, as the ground state did."}, "notes": ["The gradients are for atoms at rest. Vzz is the tensor's principal value of largest size. A coupling is the size of eQVzz/h, for the isotope's tabulated quadrupole moment Q (Stone, IAEA, INDC(NDS)-0833, 2021). A site's number counts its element's sites in the structure's order.", "Spin–orbit coupling is left out, which can move the gradients at and beside Au. In our tests it moved some heavy elements' by next to nothing, and Bi's in Bi₂Se₃ by over half.", "The gradients are those of the magnetic state, whose order, uneven filling of the orbitals or slight distortion can give a site a gradient or an asymmetry that the structure's symmetry forbids. Where it makes a site's atoms differ, the largest is given. An NQR line leaves out the hyperfine field of that order, which would split it.", "The remaining notes are on the crystal's structure and ground state.", "r²SCAN can choose the wrong magnetic order, or give one to a crystal that really has none."], "caution": "The crystal's structure or ground state is in some doubt; see the notes after the results.", "values": {"sites": {"Ag": {"Vzz_1e21_V_per_m2": -6.23, "asymmetry": 0.52}, "Au": {"Vzz_1e21_V_per_m2": -9.81, "asymmetry": 0.08, "Vzz_axis": "along b (towards a neighbouring F)", "isotope": "197Au", "quadrupole_coupling_size_MHz": 130, "highest_NQR_line_MHz": 64.9}, "F1": {"Vzz_1e21_V_per_m2": 21.6, "asymmetry": 0.12}, "F2": {"Vzz_1e21_V_per_m2": 15.8, "asymmetry": 0.4}}}, "structure": {"origin_choice": 2, "cell": {"a": 5.296, "b": 6.574, "c": 4.283}, "sites": [["Ag", "2a", 0.25, 0.25, 0.1024], ["Au", "2b", 0.25, 0.75, 0.6079], ["F", "2b", 0.25, 0.75, 0.1112], ["F", "4e", 0.25, 0.0541, 0.6162]], "relaxed_in": "r²SCAN", "starting_structure": "a calculated one from the Alexandria database"}, "ground_state": {"method": "r²SCAN", "program": "dft", "energy_above_hull_meV_per_atom": 122, "magnetic_order": "antiferromagnetic"}, "notes_on_the_results": {"notes": ["By Löwdin's projections in the DFT code, Au's d orbitals hold 9.18 electrons, and dxy + dx²−y² − (dxz + dyz)/2 − dz² is +0.37, with z along the axis of Vzz. These counts move charge from anions to cations, so they compare only between sites with like neighbours, and to about 0.03 electron. A positive imbalance makes Vzz more positive, but uneven p orbitals, which aren't counted, often outweigh it.", "The gradient at Au is less sure than the known error says. Those of linear gold(I) were 11 to 38% too small, and those of square-planar gold(III) up to 1.9 mm/s off, most of all where the measured one is near zero.", "The remaining notes are on the crystal's structure and ground state.", "The crystal's relaxation began in space group P2_1/m with 10 atoms in the primitive cell, and ended within 0.03 Å of the higher symmetry of space group Pmmn.", "In r²SCAN, a gap as narrow as this crystal's is often half the real one, or less."]}, "run_times": {"this_property": ["r²SCAN single point with electric field gradients (20 atoms, 288 k-points, spin-polarised): 69 s on 16 vCPUs (Intel Xeon).", "r²SCAN single point (20 atoms, 288 k-points, spin-polarised): 30 s on 16 vCPUs (AMD EPYC).", "Together these used 26 vCPU-minutes."]}}